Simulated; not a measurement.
{"formula": "LaCrGeO5", "space_group": "Pbam", "property": "magnetic ground state among collinear orders", "method": {"name": "r²SCAN+U (U = 1 eV on Cr)", "program": "dft", "known_error": "On oxides and halides with a U in our tests, it told rightly whether a magnet has a net moment or is an antiferromagnet in 158 of 184, missed measured ordered moments by 0.3 μB on average, and gave an order to 10 of 11 that really have none. Its competing phases and elements may have used any of our builds. Put on one zero, their energies agreed within 0.13 meV per atom in nine of ten, but about one magnetic run in fifty ended in another state."}, "notes": ["The moments are spins alone, and a site's is that within a sphere whose radius is about 0.4 of its atom's shortest bond.", "In our tests on oxides, the gap in r²SCAN with a U missed measured ones by 0.5 eV on average, and was about as often too wide as too narrow."], "caution": "Some of these results are doubtful; see the notes after them.", "structure": {"cell": {"a": 7.658, "b": 8.616, "c": 5.8}, "sites": [["La", "4g", 0.1476, 0.3249, 0], ["Cr", "4e", 0, 0, 0.2591], ["Ge", "4h", 0.1132, 0.6412, 0.5], ["O", "4f", 0, 0.5, 0.2949], ["O", "4g", 0.1573, 0.0499, 0], ["O", "4h", 0.168, 0.0729, 0.5], ["O", "8i", 0.0987, 0.7826, 0.2635]], "relaxed_in": "r²SCAN+U (U = 1 eV on Cr)", "starting_structure": "a guess, made by putting other elements into another crystal's structure, and relaxing or resizing it with learned potentials"}, "values": {"magnetic_order": "antiferromagnetic", "kind_of_order_is_decided_in_this_method": true, "net_moment_μB_per_formula_unit": 0.0, "site_moments_μB": {"Cr": [2.4, -2.4]}, "list_of_orders": [{"order": "the ground state's order (spins opposed in all of the Cr–Cr pairs at 2.85 Å, none at 2.99 Å and none at 5.75 Å)", "energy_meV_per_magnetic_atom": -42}, {"order": "spins opposed in all of the Cr–Cr pairs at 2.85 Å, none at 2.99 Å and half at 5.75 Å", "energy_meV_per_magnetic_atom": -42}, {"order": "spins opposed in all of the Cr–Cr pairs at 2.85 Å, none at 2.99 Å and all at 5.75 Å", "energy_meV_per_magnetic_atom": -41}, {"order": "spins opposed in all of the Cr–Cr pairs at 2.85 Å, all at 2.99 Å and none at 5.75 Å", "energy_meV_per_magnetic_atom": -40}, {"order": "parallel spins", "energy_meV_per_magnetic_atom": 0}]}, "ground_state": {"method": "r²SCAN+U", "program": "dft", "energy_above_hull_meV_per_atom": 0}, "notes_on_the_results": {"notes": ["By their coarse meshes of k-points, the list's energies can be several meV off.", "Spins are opposed in all of the Cr–Cr pairs at 2.79 Å and in none at 3.01 Å. The spins form (001) layers 2.8 to 3.0 Å apart, two up and two down.", "This is the lowest state found from 14 collinear starts. The list's distances and energies, per Cr, are from rougher runs with fewer k-points, on the structure relaxed from parallel spins. With the two compared states relaxed and with the full k-points, this state lies 51 meV per Cr below parallel spins. In rougher runs, whose k-points may differ, another magnetic order lies only 2.0 meV per Cr above the one that is given, and has a gap in r²SCAN+U that is about 0.4 eV wider. The list leaves out further states, from −39 up."]}}